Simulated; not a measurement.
{"formula": "LaCuS2", "space_group": "P2_1/c", "property": "point defect", "of": {"defect": "Co on Cu's site"}, "method": {"name": "HSE06 supercell at one k-point, with the atoms held where r²SCAN left them after a search in PBEsol, and corrected for its size", "program": "VASP 6.6.1, with our DFT code for the band gap and the permittivities, and pydefect 0.10.1 for the correction", "known_error": "Twelve levels of V to Ni in five semiconductors, none an oxide or halide, lay 0.2 eV too near the valence band on average and up to 0.75."}, "notes": ["Charges from +4 to −2 were calculated, in a supercell of 48 atoms whose images lie 9.9 Å apart. There, at one mean-value k-point, away from Γ, VASP relaxed 36 defect structures with PBEsol, and then, with r²SCAN, the best at each charge that the defect held. A relaxation stops, often at its first step in the second functional, once it is predicted to gain under 4 meV more in the first or 8 meV in the second, and that gain is counted. One that runs out of steps may have up to 50 meV left. The size correction (after Kumagai and Oba) uses a static permittivity of 16.2 to 20.0 by axis.", "Only the nearest neighbours are listed, so longer bonds may be left out.", "The remaining notes are on the crystal's structure and ground state.", "A real form can lie above another if it is made at high pressure or temperature. DFT can also misrank two forms, as r²SCAN puts rutile above anatase, and hcp Co above bcc.", "r²SCAN puts Cu's and Ag's filled d levels too high, so such a compound's gap is typically 0.6 to 1.1 eV too narrow, and can close."], "caution": "Some of these results are doubtful; see the notes after them.", "structure": {"cell": {"a": 6.618, "b": 7.311, "c": 6.929, "beta": 98.05}, "sites": [["La", "4e", 0.1898, 0.0534, 0.301], ["Cu", "4e", 0.4258, 0.6608, 0.4496], ["S", "4e", 0.092, 0.7261, 0.4984], ["S", "4e", 0.4156, 0.1173, 0.725]], "relaxed_in": "r²SCAN", "starting_structure": "a measured one from the Crystallography Open Database"}, "values": {"host_band_gap_eV": 2.19, "stable_charges": [1, 0], "transition_levels": [{"charges": "+1/0", "above_valence_band_eV": 0.94, "below_conduction_band_eV": 1.25}]}, "ground_state": {"method": "r²SCAN", "program": "our DFT code", "energy_above_hull_meV_per_atom": 12, "magnetic_order": "none"}, "notes_on_the_results": {"notes": ["VASP then ran HSE06 on four of the defect's structures and on the perfect cell, with the atoms held. Those are the states that were stable in r²SCAN or might become so, and the hybrid hasn't tested any other charge. The valence-band top is the perfect cell's highest level, moved by r²SCAN's step from its k-point to the true top, and the gap of 2.2 eV is HSE06's by our DFT code.", "As the Fermi level rises through the gap, the defect's charge goes from +1 to 0. (+1/0) lies 0.94 eV above the valence-band top and 1.25 eV below the conduction-band bottom. No negative state was found to be stable in the gap (though the crossing (0/−1) lies only 0.21 eV inside the conduction band).", "Counting from the valence-band top, the study from r²SCAN's energies, in the same gap, has (+1/0) at 0.80 eV; (0/−1) at 2.04 eV.", "At a charge of +1, with three unpaired electrons and 91% of the atoms' spin on one Co, it has 4 S at 2.28 to 2.38 Å and 1 Cu at 2.69 Å, where Cu had 4 S at 2.33 to 2.56 Å and 1 Cu at 2.61 Å. At a charge of 0, with two unpaired electrons and 97% of the atoms' spin on one Co, it has 4 S at 2.33 to 2.49 Å and 1 Cu at 2.60 Å, where Cu had 4 S at 2.33 to 2.56 Å and 1 Cu at 2.61 Å.", "Where Co has a partly filled d or f shell, its levels are less sure, since its structures and spins are r²SCAN's, and a hybrid too can misplace such a shell. Much of the conduction-band bottom lies on La, whose 4f levels r²SCAN misplaces, so the defect's levels are less sure than usual.", "The remaining notes are on the crystal's structure and ground state.", "The crystal lies 12 meV per atom above another structure of this formula, one from our own calculations in space group Pnma."]}, "run_times": {"this_property": ["Our DFT code, r²SCAN single point (16 atoms, 36 k-points): 17 s on 4 vCPUs (AMD EPYC).", "Our DFT code, HSE06 single point (16 atoms, 36 k-points): 2.6 min on 16 vCPUs (AMD EPYC).", "Our DFT code, r²SCAN single point with band energies (16 atoms, 60 k-points, bands at 4 k-points): 18 s on 4 vCPUs (AMD EPYC).", "Our DFT code, r²SCAN DFPT Γ-point phonons, permittivity and Born charges with their ground state (16 atoms, 48 k-points, 5×5×5 k-mesh for the density and further k-points of its own for the field's response): 2.1 min on 16 vCPUs (AMD EPYC).", "pydefect, finite-size charge corrections, 37 runs: 2 to 3 s each on 4 vCPUs, summing to 80 s.", "Its runs, timed or not, include those on the perfect crystal, and the semilocal search for the defect's structures."]}}